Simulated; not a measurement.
{"property": "migration barrier of a dopant or an impurity", "host": "GaP", "host_structure": "zinc-blende", "guest": "As", "defect": "interstitial As", "charge": -1, "unpaired_electrons": 0, "choice_of_charge": "A rough first look in r²SCAN tried the charges +3, +1, 0 and −1. This one was taken as the lowest of those over part of the gap. It needn't be the stable one at a given Fermi level.", "definition": "The highest point of the lowest path that was found on which the guest can travel without end in at least one direction, counted from the defect's lowest form (a form is a relaxed local minimum), at a fixed charge and spin. As for diffusion in equilibrium, the path needn't pass through that form, though a guest that starts there has to get out of it first. The guest may take a host atom's site while that atom stays beside it (within 3.3 Å for the lowest form, unless the path has a lower one, and about 4.7 Å on the way, or 0.3 Å more in the larger cell). It leaves out the energy to form the defect, and any trapping at others.", "method": "Plane-wave PAW DFT in our DFT code, on the host's r²SCAN lattice, with the supercell fixed and all atoms free. Forms were relaxed from many starts and joined by climbing-image elastic bands, in r²SCAN at 420 eV, in 64 sites with 2×2×2 k-points. The search then went on from its low forms and hops in 216 sites with one mean-value k-point. In all it took 172 relaxations and 118 bands in r²SCAN. r²SCAN's barrier is from single points on the deciding structures, at 520 eV with 2×2×2 k-points. HSE06's adds to each of those the change from r²SCAN to HSE06 in the 64-site cell, where both relaxed the forms and the bands. HSE06 had no search of its own. The barrier has no spin polarisation. Single points at 420 eV, with the searches' k-points, then tested the lowest form and the highest saddle against r²SCAN's triplet and, if that lay under 2.5 eV above, against a start with opposite spins. Warnings about magnetism can come from those. A charged cell has a uniform background, and no correction, which would nearly cancel in a barrier. There is no zero-point, thermal, spin–orbit or added dispersion term.", "known_errors": "Against measured barriers of interstitials, r²SCAN missed 13 in covalent semiconductors, mostly silicon, by 0.11 eV on average (at worst 0.75 too low); 5 of H, Li and He in TiO₂, SnO₂ and In₂O₃ by 0.42 eV on average (at worst 1.15 too low); and 10 loosely measured ones, most in nitrides, by 0.43 eV on average (at worst 1.15 too low). HSE06 did about as well. None was of a halogen or in HfO₂, ZrO₂ or Al₂O₃, and a measured barrier can include trapping or be along a harder direction. The search can miss a lower form or path. A second one, with other random starts and twice the effort, moved 3 of 97 barriers by over 0.1 eV. VASP, on the same structures, came within 0.02 eV of 18 r²SCAN barriers of closed-shell defects in hosts with a gap, on average, and 0.11 at worst.", "migration_barrier_eV": {"r2SCAN": 1.06, "HSE06": 1.08}, "r2SCAN_barrier_is_for_travel": "in all three dimensions", "directions": {"about": "These are r²SCAN's as relaxed, and those by extent count from form A. Directions and planes are in the conventional cell, and stand for their equivalents, which together may span more dimensions than one path does. All but the lowest had a lighter search, and so are upper bounds.", "r2SCAN_barriers_by_extent_of_travel_eV": {"in all three dimensions": 1.11}, "if_it_never_rests_on_a_host_site": {"r2SCAN_barrier_eV": 0.73, "from_a_form_whose_r2SCAN_energy_is_eV": 0.38, "which_is": "As between the sites, with a displaced P atom 2.2 Å from it. Nearest to the guest are 1 P at 2.24 Å and 2 Ga at 2.33 to 2.37 Å."}}, "path": {"about": "Structures and energies here are r²SCAN's as relaxed, before the final single points, and energies count from form A. A letter stands for all of a form's copies by symmetry, and a hop may be taken either way. Up to five of the lowest forms are listed, with those on the path. Other atoms than those named may lie well off their sites.", "forms": {"A": {"r2SCAN_energy_eV": 0.0, "is": "As on a site of P, with a displaced P atom 3.2 Å from it. Nearest to the guest are 4 Ga at 2.43 to 2.47 Å."}, "B": {"r2SCAN_energy_eV": 0.04, "is": "As on a site of P, with a displaced P atom 4.0 Å from it. Nearest to the guest are 4 Ga at 2.43 Å."}, "C": {"r2SCAN_energy_eV": 0.14, "is": "As on a site of P, with a displaced P atom 3.2 Å from it. Nearest to the guest are 4 Ga at 2.37 to 2.44 Å."}, "D": {"r2SCAN_energy_eV": 0.38, "is": "As between the sites, with a displaced P atom 2.2 Å from it. Nearest to the guest are 1 P at 2.24 Å and 2 Ga at 2.33 to 2.37 Å."}}, "hops": [{"hop": 1, "between": ["B", "A"], "largest_moves": "P by 1.3 Å", "r2SCAN_energies_along_it_eV": [0.04, 0.14, 0.28, 0.11, 0.0]}, {"hop": 2, "between": ["D", "B"], "largest_moves": "P by 3.1 Å, As by 1.2 Å and P by 1.1 Å", "r2SCAN_energies_along_it_eV": [0.37, 0.5, 1.0, 0.25, 0.17, 0.13, 0.16, 0.03]}, {"hop": 3, "between": ["D", "D"], "largest_moves": "As by 1.8 Å, P by 1.1 Å and P by 1.1 Å", "r2SCAN_energies_along_it_eV": [0.39, 0.44, 0.68, 1.11, 0.64, 0.45, 0.38], "is_the_highest": true}, {"hop": 4, "between": ["D", "D"], "largest_moves": "P by 1.9 Å and As by 0.6 Å", "r2SCAN_energies_along_it_eV": [0.37, 0.4, 0.39, 0.42, 0.75, 0.38]}, {"hop": 5, "between": ["D", "D"], "largest_moves": "As by 1.5 Å", "r2SCAN_energies_along_it_eV": [0.38, 0.55, 0.81, 0.56, 0.38]}], "a_sequence_of_hops_that_repeats": [1, 2, 3, 4, 5, 2, 1], "at_the_highest_saddle": "Nearest to the guest are 1 Ga at 2.23 Å and 2 P at 2.46 to 2.48 Å."}, "r2SCAN_as_relaxed_by_sites_in_the_supercell_eV": {"64": 1.08, "216": 1.11, "64, for the larger cell's form and saddle": 1.08}, "structures": {"about": "The cells are the host's r²SCAN ones. The atoms are those within 4.5 Å of the guest, in Å from it, as r²SCAN relaxed them. The saddle needn't lie beside the lowest form.", "space_group": "F-43m (216)", "conventional_cell_ang": [[5.451, 0.0, 0.0], [0.0, 5.451, 0.0], [0.0, 0.0, 5.451]], "supercell_ang": [[0.0, -16.353, 0.0], [-16.353, 0.0, 0.0], [0.0, 0.0, -16.353]], "lowest_form": ["As 0.00 0.00 0.00", "Ga 1.44 1.44 1.32", "Ga -1.36 1.42 -1.45", "Ga 1.43 -1.35 -1.45", "Ga -1.26 -1.28 1.70", "P -2.21 -2.15 -0.99", "P 2.80 -2.66 -0.06", "P -2.67 2.81 -0.06", "P -2.70 0.16 2.79", "P 0.08 2.81 2.68", "P 2.82 0.09 2.69", "P 0.22 -2.66 2.86", "P 0.06 2.79 -2.77", "P 2.79 0.07 -2.78", "P -2.23 -3.17 0.86", "P 2.80 2.81 -0.05", "P -2.71 0.16 -2.93", "P 0.22 -2.67 -2.98", "Ga 1.39 -3.99 1.30", "Ga -4.01 1.43 1.29"], "highest_saddle": ["As 0.00 0.00 0.00", "Ga -2.23 0.00 0.00", "P -0.04 1.74 -1.74", "P -0.02 -1.75 1.75", "Ga 1.13 -2.76 0.01", "Ga 1.13 -0.01 2.76", "Ga 1.14 0.06 -2.80", "Ga 1.14 2.80 -0.06", "P 2.47 -1.35 -1.40", "P 2.47 1.40 1.36", "Ga 3.81 0.02 -0.02", "P -3.24 -1.43 -1.46", "P -3.23 1.46 1.43", "Ga -1.63 -2.67 -2.70", "Ga -1.63 2.70 2.67", "P -0.29 -4.05 -1.35", "P -0.29 1.36 4.05", "P -0.28 -1.32 -4.09", "P -0.28 4.09 1.32", "Ga -1.72 -2.81 2.82", "Ga -1.70 2.85 -2.84"]}, "warnings_in_any_run_including_those_set_aside": {"cutoff_below_recommended": "The cutoff of 420 eV is below the recommended 500 eV.", "neb_end_point": "The last end point has a residual force of 0.0809 eV/Å, so the barrier from this end point is underestimated.", "lost_moment": "An atom or the cell lost its initial magnetic moment."}, "run_times": ["a first look at one charge, with several r²SCAN relaxations side by side, in our DFT code (65 atoms): 793 s on 16 vCPUs (AMD EPYC).", "a stretch of the search, which is many r²SCAN relaxations and elastic bands, in our DFT code, 10 runs (65 to 217 atoms): 4,405 to 7,764 s each on 16 vCPUs (AMD EPYC).", "r²SCAN single point, in our DFT code, 2 runs (65 atoms): 48 to 61 s each on 16 vCPUs (AMD EPYC).", "r²SCAN single point, at the higher cutoff and on the finer mesh, in our DFT code, 4 runs (217 atoms): 290 to 737 s each on 16 vCPUs (AMD EPYC).", "relaxations in r²SCAN and then in HSE06, in our DFT code, 3 runs (65 atoms): 162 to 237 s each on 16 vCPUs (AMD EPYC).", "elastic bands in r²SCAN and then in HSE06, with their ends' relaxations, in our DFT code (65 atoms): 990 s on 16 vCPUs (AMD EPYC).", "HSE06 single point, in our DFT code (65 atoms): 163 s on 16 vCPUs (AMD EPYC).", "r²SCAN single points that test a closed shell against spin-polarised states, in our DFT code (217 atoms): 732 s on 16 vCPUs (AMD EPYC).", "r²SCAN and HSE06 single points that test a closed shell against spin-polarised states, in our DFT code, 2 runs (65 atoms): 882 to 907 s each on 16 vCPUs (AMD EPYC)."]}